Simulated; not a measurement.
{"formula": "Ti2AuC", "space_group": "Cmcm", "property": "orbital make-up of the electronic states", "method": {"name": "r²SCAN, with Löwdin's projections of the states", "program": "our DFT code", "known_error": "In our tests on 61 crystals, our DFT code and VASP agreed within 0.05 eV on a centre and 1 point on a share nine times in ten, but another choice of orbitals often changes a share by 10 to 60% of itself, and typically moves a centre by 0.1 eV, or by 0.3 for an early metal's d and 0.7 for a metal's p."}, "notes": ["Our DFT code projects the states on free atoms' orbitals, made orthogonal by Löwdin's method, and our own script averages over energy, so counts and shares are approximate.", "A shell's centre is the mean energy of the middle 80% of its filled states, over all its element's atoms, and its marks are the means around their 10% and 90% points. Its count includes its share of the bonds, so a formally empty shell has one too.", "Energies are from the Fermi level, and states are counted down to −12 eV, or −17 for Ti 3d and C 2p. A shell may have gaps between its marks, so its centre is a mean and needn't be a level. Weight in a distant band can pull a mark far out, and the centre too.", "Densities of states are of both spins, and are converged to about 5%, except beside narrow peaks and in dips. Those at the Fermi level are averaged over about 0.1 eV, so beside a steep edge they take in its tail.", "The rest of the states lies in shells that aren't named, such as most elements' outer s, or in no orbital, as between the atoms. Most metals' empty p shells aren't projected on, so their neighbours' counts and shares take in part of that weight.", "These states are calculated without spin–orbit coupling, which would split Au 5d."], "structure": {"cell": {"a": 3.018, "b": 16.671, "c": 4.368}, "sites": [["Ti", "4c", 0, 0.1114, 0.25], ["Ti", "4c", 0, 0.2859, 0.25], ["Au", "4c", 0, 0.4513, 0.25], ["C", "4c", 0, 0.6985, 0.25]], "relaxed_in": "r²SCAN", "starting_structure": "a calculated one from the Open Quantum Materials Database"}, "values": {"filled_shells": {"Ti 3d": {"electrons_per_atom": 2.8, "centre_eV": -2.31, "lower_mark_eV": null, "upper_mark_eV": -0.3}, "Au 5d": {"electrons_per_atom": 9.6, "centre_eV": -4.89, "lower_mark_eV": -6.2, "upper_mark_eV": -3.2}, "C 2p": {"electrons_per_atom": 3.4, "centre_eV": -3.4, "lower_mark_eV": -5.0, "upper_mark_eV": -2.2}}, "states_at_the_fermi_level_per_eV_per_atom": 0.66, "mean_states_per_eV_per_atom_in_ranges_from_the_fermi_level": {"−1.5 to 0 eV": 0.54, "−0.3 to 0 eV": 0.72, "0 to 0.3 eV": 0.52, "0 to 1.5 eV": 0.58}, "shares_at_the_fermi_level_percent": {"Ti 3d": 79, "Au 5d": 5, "C 2p": 3, "the rest": 14}, "states_at_the_fermi_level_per_eV_per_atom_of_its_element": {"Ti 3d": 1.03, "Au 5d": 0.13, "C 2p": 0.068}}, "ground_state": {"method": "r²SCAN", "program": "our DFT code", "energy_above_hull_meV_per_atom": 1, "magnetic_order": "none"}, "notes_on_the_results": {"notes": ["Part of Ti 3d lies far down, among the s bands, which pull its lower mark down to −6.5 eV, so that isn't given as a value.", "Within 1.5 eV of the Fermi level the density of states, per eV and atom and averaged over about 0.1 eV, is highest (0.93) at −0.55 eV. It stays above half of that from −0.83 to +0.28 eV. Within 1.5 eV of the Fermi level it is lowest (0.14) at the lower end of that range."]}, "run_times": {"this_property": ["Our DFT code, r²SCAN single point with density of states (8 atoms, 1,152 k-points, 7,260-point k-mesh for the density of states): 36 s on 16 vCPUs (AMD EPYC)."]}}